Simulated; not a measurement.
{"formula": "NaSn", "space_group": "I4_1/acd", "property": "relaxed structure and formation energy", "method": {"name": "r²SCAN", "program": "dft", "known_error": "On alloys and other crystals with few anions or none in our tests, it missed measured formation enthalpies by 0.05 eV per atom and volumes by 1.5% on average. Its competing phases and elements may have used any of our builds. Put on one zero, their energies agreed within 0.13 meV per atom in nine of ten, but about one magnetic run in fifty ended in another state."}, "notes": ["A learned potential took the relaxation's first steps, and DFT finished it. No distortion of lower symmetry was looked for, except any that an order of spins or orbitals brings, so the crystal may be unstable against one.", "The values with spin–orbit coupling rest on a further run, with no atom moved. All the others leave it out.", "The hull is built from a list of measured and predicted phases of these elements, in the same method. Most of those were relaxed by a learned potential and then loosely by DFT, which in a few left the potential's cell as it was.", "A label such as Na1 counts that element's sites, in the structure's order.", "The formation energy is relative to bcc Na and grey Sn.", "A real form can lie above another if it is made at high pressure or temperature. DFT can also misrank two forms, as r²SCAN puts rutile above anatase, and hcp Co above bcc."], "caution": "Some of these results are doubtful; see the notes after them.", "values": {"formation_energy_eV_per_atom": -0.264, "energy_above_hull_meV_per_atom": 8, "cohesive_energy_eV_per_atom": 2.43, "band_gap_eV": 0.69, "gap_is_direct": false, "least_direct_gap_eV": 0.71, "density_g_per_cm3": 3.96, "volume_Å3_per_atom": 29.68, "magnetic_order": "none", "formation_energy_with_spin_orbit_eV_per_atom": -0.264, "band_gap_with_spin_orbit_eV": 0.69, "least_direct_gap_with_spin_orbit_eV": 0.7, "dimensions_of_bonding": 3, "is_polar": false, "nearest_neighbours_Å": {"Sn–Sn": 2.99, "Na–Sn": 3.33}, "neighbours": {"Na1": "8 Sn (4 at 3.41, 2 at 3.52 and 2 at 3.54 Å) and 4 Na (2 at 3.61 and 2 at 3.65 Å)", "Na2": "6 Sn (2 at 3.33, 2 at 3.36 and 2 at 3.47 Å) and 5 Na (2 at 3.61, 2 at 3.65 and 1 at 3.78 Å)", "Sn": "3 Sn at 2.99 Å and 7 Na at 3.33 to 3.54 Å"}, "lowest_mixture_of_other_formulas": [{"formula": "Na5Sn6", "space_group": "P6_3/mmc", "share_of_atoms": 0.764, "formation_energy_eV_per_atom": -0.244, "structure_is_by_analogy": true}, {"formula": "Na11Sn6", "space_group": "Cmcm", "share_of_atoms": 0.236, "formation_energy_eV_per_atom": -0.255, "structure_is_by_analogy": true}], "energy_above_that_mixture_meV_per_atom": -17}, "measured": ["Measured at 295 K: a = 10.475 Å and c = 17.412 Å (Grin et al., Zeitschrift für Kristallographie - New Crystal Structures 214, 453, 1999; COD 8101628). The relaxed volume is 0.6% smaller. In the measured cell, the relaxed fractional coordinates put every atom within 0.05 Å of its measured place.", "The measured enthalpy of formation is −0.238 eV per atom, at 298 K, taken here to be of the form with space group I4_1/acd (quoted by McKisson and Bromley, UCRL-689, 1950).", "A measured enthalpy of formation is usually for about 298 K, and from the elements in their standard states. It includes zero-point motion and the heat that the compound and its elements take up from 0 K, which a calculated formation energy leaves out.", "Measured: formation enthalpy -12 kcal/mol, or -0.26 eV/atom (298 K).", "Measured: formation enthalpy -46.02 kJ/mol (298 K, acid solution calorimetry).", "Measured: formation enthalpy -12 kcal/mol (298 K).", "Measured: volume 29.73 Å³/atom (diffraction).", "Measured: volume 29.85 Å³/atom (295 K, diffraction)."], "structure": {"origin_choice": 2, "cell": {"a": 10.44, "c": 17.43}, "sites": [["Na", "16e", 0.1252, 0, 0.25], ["Na", "16f", 0.128, 0.378, 0.125], ["Sn", "32g", 0.07, 0.1253, 0.4357]], "relaxed_in": "r²SCAN", "before_relaxation": {"source": "a measured one from the Crystallography Open Database", "space_group": "I4_1/acd", "origin_choice": 2, "cell": {"a": 10.475, "c": 17.412}, "sites": [["Na", "16e", 0.125, 0, 0.25], ["Na", "16f", 0.1252, 0.3752, 0.125], ["Sn", "32g", 0.0695, 0.1261, 0.4353]]}}, "notes_on_the_results": {"notes": ["With a gap as narrow as this crystal's, r²SCAN can put the wrong valley lowest, as it does in Ge.", "The crystal lies 8 meV per atom above another structure of this formula, one from our own calculations in space group I4_1/a. That structure has a formation energy of −0.272 eV per atom and 27.9 Å³ per atom, and is listed with 16 atoms in its primitive cell. On its own mesh of k-points, that structure's gap is 0.2 eV in r²SCAN (a full calculation, which looks between those k-points, may find it up to 1 eV narrower, or closed).", "The relaxed crystal is itself among the listed phases, one from the Materials Project, and the Materials Project or the COD lists a sample in its space group.", "No moments survive from a start with parallel spins.", "The band gap is indirect, from the zone-boundary point k = (0, 0, 1) to a point near k = (0.47, 0.47, 0). The least direct gap lies at the zone-boundary point k = (0, 0, 1). Here k is in the reciprocal axes of the conventional cell.", "At its size, the gap in r²SCAN is typically 20 to 40% too narrow, by our tests, and can be under half the real one."]}, "run_times": {"relaxation_and_ground_state": ["The learned potential PET-MAD, first guess at the structure, which DFT may not use (32 atoms): 11 s on 4 vCPUs (Intel Xeon).", "r²SCAN single point, 2 runs (32 atoms, 16 k-points): 17 s and 38 s (spin-polarised) on 4 vCPUs (AMD EPYC).", "r²SCAN single point (32 atoms, 75 k-points): 15 s on 16 vCPUs (AMD EPYC).", "r²SCAN relaxation (32 atoms, 3×3×3 k-mesh, 5 steps): 15 s on 16 vCPUs (AMD EPYC).", "r²SCAN single point with band energies, 4 runs (32 atoms, 3×3×3 k-mesh): from 17 s (bands at 11 k-points) to 46 s (bands at 37 k-points) on 16 vCPUs (AMD EPYC), summing to 2.3 min.", "r²SCAN+SOC single point with band energies (32 atoms, 16 k-points, bands at 7 k-points): 27 s on 16 vCPUs (AMD EPYC).", "Together these used 56 vCPU-minutes."]}}